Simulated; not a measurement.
{"material": "Ga(010) on ZrO₂(110) (polar orthorhombic hafnia structure)", "family": "metal films on oxides and halides", "design": {"metal": "Ga(010)", "substrate": "o-ZrO2(110)"}, "interface": "Ga(010) on ZrO₂(110) (polar orthorhombic hafnia structure)", "metal_structure": "α-gallium", "model": "A clean film on a clean face, at 0 K. It is strained to a common cell with at least six of its atoms to a layer, and never to a smaller one or a multiple of that, even where the two lattices match, so it usually meets the face at many different sites. The work of adhesion is the work to part them, or twice the metal's surface energy if that is less. The contact angle follows from it by the Young–Dupré equation.", "method": "r²SCAN+rVV10 with PAW at 450 eV, in the DFT code. The learned potential PET-MAD searched for the face's reconstruction and the film's placing, and DFT relaxed the lowest that it found, with the ceramic's lower half held and the film's outer layers rigid. There is no dipole correction. Each material's crystal and surface energy, and an insulator's band edges, were calculated once beforehand, and aren't among this design's timed runs.", "check_against_measurements": {"summary": "The work of adhesion was compared with published wetting, mostly read at second hand (Harding 1970, Ogino 1973, Li 1992, Gladkikh 2015, and others). Nearly all is of liquid drops, whose works were divided by 0.78, the median ratio of the liquids' measured tensions to the calculated surface energies. On 46 pairs, changes were 0.73 J/m² off, against 0.84 for predicting none, but changes of substrate alone were no better than predicting none, and Fe, Co and Ni on silica came out about 1 J/m² too low. So the least change is supported only for a change of metal. A single contact angle, fitted to all pairs, does better, at 0.60. Pairs that reacted in the laboratory were left out, though some are allowed here, such as Ti on MgO. The angle was not scored, and the height and the barrier are unchecked. Three pairs that were found later, on Y₂O₃ and BaTiO₃, were missed by 0.4 to 0.6 J/m², and leave those figures nearly as they are. Only 16 of the listed crystals were compared, so the rest are unchecked, as are films of Sb, Bi and compounds.", "properties": {"work of adhesion": {"bar": "missed, with an error in a change of 0.73 J/m² where at most 0.45 was allowed, and 73% of signs right where 80% were needed", "least_change_taken_as_resolved": "0.8 J/m²"}}, "failed": {"a work of adhesion's change between two substrates": "an error in a change of 0.68 J/m², against a bar of 0.45 and 0.60 for predicting no change"}}, "known_limit": "The work to part is the strained film's, while the metal's surface energy is the unstrained one. The contact angle, the cap on the work of adhesion and any interface energy therefore mix the two, and may be biased where the strain changes the film's area by over 5%, as it does in this cell. The size of that bias wasn't calculated.", "caution": "Some of these results are doubtful; see the notes after them.", "work_of_adhesion_J_per_m2": 0.98, "work_to_part_J_per_m2": 0.98, "work_to_part_before_sides_relax_J_per_m2": 1.59, "work_to_part_by_PET_MAD_J_per_m2": 0.76, "contact_angle_degrees": 105, "metal_surface_energy_J_per_m2": 1.32, "ceramic_surface_energy_mean_of_both_faces_J_per_m2": 1.87, "first_layer_above_highest_ceramic_atom_angstrom": 1.91, "first_layer_to_nearest_ceramic_atom": {"Ga–O": {"least_angstrom": 1.92, "mean_angstrom": 2.62}, "Ga–Zr": {"least_angstrom": 2.83, "mean_angstrom": 3.15}}, "in_the_top_angstrom_of_a_cell_of_the_bare_face": "4 O and 2 Zr", "area_angstrom2": 111.5, "film_principal_strains": [-0.0079, -0.0652], "angle_as_laid_between_film_shortest_in_plane_bond_and_face_shortest_repeat_degrees": 0.3, "k_mesh": [3, 2, 1], "electron_barrier_with_HSE06_edges_eV": 1.81, "ceramic_HSE06_gap_on_its_mesh_eV": 5.52, "barrier_range_over_the_middle_atoms_eV": 0.48, "barrier_definition": "The bulk's HSE06 conduction edge, lined up on the electrostatic potential at the slab's middle atoms, less the slab's r²SCAN+rVV10 Fermi level. The range is the span of those atoms' line-ups. That span is between single sites of a thin, relaxed slab, and isn't the mean's error. In 173 test designs the innermost atoms alone moved the mean by at most about 0.25 eV.", "bulk_HSE06_and_r2SCAN_edges_seconds_on_16_CPUs": 137, "crystals": ["ZrO₂ is indexed in Pca21, with a = 5.271 Å, b = 5.061 Å, c = 5.084 Å, as DFT relaxed it. It started from the Materials Project's entry mp-556605, which PET-MAD relaxed first.", "Ga is indexed in Cmce, with a = 4.461 Å, b = 7.564 Å, c = 4.491 Å, as DFT relaxed it."], "structure_relaxed_by_PET_MAD": {"cell_angstrom": [[-7.308, 5.084, 0.0], [-7.308, -10.169, 0.0], [0.0, 0.0, 31.956]], "elements": ["O", "O", "O", "O", "O", "O", "O", "O", "O", "Zr", "Zr", "Zr", "Zr", "Zr", "Zr", "O", "O", "O", "O", "O", "O", "Zr", "Zr", "Zr", "Zr", "Zr", "Zr", "O", "O", "O", "O", "O", "O", "O", "O", "O", "O", "O", "O", "O", "O", "O", "O", "O", "O", "Zr", "Zr", "Zr", "Zr", "Zr", "Zr", "O", "O", "O", "O", "O", "O", "Zr", "Zr", "Zr", "Zr", "Zr", "Zr", "O", "O", "O", "O", "O", "O", "O", "O", "O", "O", "O", "O", "O", "O", "O", "O", "O", "O", "Zr", "Zr", "Zr", "Zr", "Zr", "Zr", "O", "O", "O", "O", "O", "O", "Zr", "Zr", "Zr", "Zr", "Zr", "Zr", "O", "O", "O", "O", "O", "O", "O", "O", "O", "Ga", "Ga", "Ga", "Ga", "Ga", "Ga", "Ga", "Ga", "Ga", "Ga", "Ga", "Ga", "Ga", "Ga", "Ga", "Ga", "Ga", "Ga", "Ga", "Ga", "Ga", "Ga", "Ga", "Ga", "Ga", "Ga", "Ga", "Ga", "Ga", "Ga", "Ga", "Ga", "Ga", "Ga", "Ga", "Ga", "Ga", "Ga", "Ga", "Ga", "Ga", "Ga", "Ga", "Ga", "Ga", "Ga", "Ga", "Ga", "Ga", "Ga", "Ga", "Ga", "Ga", "Ga", "Ga", "Ga", "Ga", "Ga", "Ga", "Ga", "Ga", "Ga", "Ga", "Ga", "Ga", "Ga", "Ga", "Ga", "Ga", "Ga", "Ga", "Ga"], "positions_angstrom": [[-9.794, -3.877, 5.5], [-2.486, 1.207, 5.5], [-9.794, 1.207, 5.5], [-6.895, -6.737, 5.522], [-6.895, 3.432, 5.522], [-6.895, -1.652, 5.522], [-9.684, -1.245, 5.686], [-9.684, -6.33, 5.686], [-2.376, -1.245, 5.686], [-11.385, -5.068, 5.941], [-4.077, 0.016, 5.941], [-4.077, -5.068, 5.941], [-8.015, -5.159, 5.969], [-0.707, -0.075, 5.969], [-8.014, -0.075, 5.969], [-13.302, -4.239, 6.035], [-5.995, 0.846, 6.035], [-5.995, -4.239, 6.035], [-11.787, -1.805, 6.818], [-11.787, -6.889, 6.818], [-4.48, -1.805, 6.818], [-9.81, -2.55, 7.251], [-9.81, -7.635, 7.251], [-2.503, -2.55, 7.251], [-6.332, -7.603, 7.267], [-6.332, 2.565, 7.267], [-6.332, -2.519, 7.267], [-8.114, -3.813, 7.598], [-8.114, -8.898, 7.598], [-8.114, 1.271, 7.598], [-10.989, -4.342, 7.717], [-3.681, 0.742, 7.717], [-3.681, -4.342, 7.717], [-8.056, -1.252, 7.718], [-8.056, -6.336, 7.718], [-8.056, 3.832, 7.718], [-13.272, -3.821, 9.092], [-5.965, 1.264, 9.092], [-5.965, -3.821, 9.092], [-10.411, -1.83, 9.13], [-10.411, -6.914, 9.13], [-3.103, -1.83, 9.13], [-5.863, -6.356, 9.201], [-5.863, 3.813, 9.201], [-5.863, -1.271, 9.201], [-7.686, -5.062, 9.422], [-0.378, 0.022, 9.422], [-7.686, 0.022, 9.422], [-11.505, -5.102, 9.591], [-4.197, -0.018, 9.591], [-4.197, -5.102, 9.591], [-9.514, -4.374, 10.001], [-2.206, 0.711, 10.001], [-9.514, 0.711, 10.001], [-7.991, -1.834, 10.472], [-7.996, -6.901, 10.497], [-8.002, 3.281, 10.524], [-6.01, -7.626, 10.867], [-6.052, 2.525, 10.911], [-6.024, -2.53, 10.896], [-9.81, -2.529, 11.031], [-9.821, -7.631, 11.025], [-2.521, -2.547, 11.045], [-11.668, -3.827, 11.267], [-4.395, 1.246, 11.272], [-4.346, -3.826, 11.286], [-7.12, -9.436, 11.342], [-7.144, 0.732, 11.373], [-7.088, -4.35, 11.331], [-11.539, -1.272, 11.374], [-11.571, -6.39, 11.371], [-4.227, -1.29, 11.355], [-9.486, -3.817, 12.73], [-2.232, 1.24, 12.709], [-9.517, 1.281, 12.89], [-6.511, -6.882, 12.74], [-6.639, 3.222, 12.881], [-6.541, -1.753, 12.775], [-9.375, -1.25, 12.85], [-9.352, -6.391, 12.876], [-2.092, -1.298, 12.894], [-11.159, -5.13, 13.052], [-3.938, 0.0, 13.071], [-3.904, -5.101, 13.097], [-7.674, -5.134, 13.109], [-0.418, -0.04, 13.103], [-7.678, 0.004, 13.269], [-12.988, -4.473, 13.65], [-5.717, 0.753, 13.781], [-5.695, -4.362, 13.699], [-11.484, -1.799, 14.225], [-11.5, -6.947, 14.22], [-4.239, -1.824, 14.178], [-9.499, -2.567, 14.515], [-9.499, -7.742, 14.545], [-2.306, -2.55, 14.601], [-6.034, -7.757, 14.543], [-6.099, 2.578, 14.751], [-6.115, -2.569, 14.648], [-7.872, -3.862, 14.742], [-7.808, -8.876, 14.627], [-7.862, 1.287, 15.007], [-10.557, -4.381, 14.929], [-3.189, 0.65, 14.935], [-3.333, -4.305, 15.158], [-7.795, -1.366, 14.941], [-7.621, -6.387, 14.985], [-7.961, 3.761, 15.238], [-16.724, -2.615, 17.507], [-20.102, -0.648, 17.257], [-19.038, -6.637, 17.249], [-22.55, -4.207, 17.133], [-22.016, -10.186, 16.47], [-24.947, -7.385, 17.343], [-18.886, -4.094, 16.57], [-22.597, -1.181, 17.216], [-21.281, -7.86, 17.59], [-25.086, -4.813, 16.994], [-24.939, -10.464, 16.523], [-27.541, -8.0, 17.356], [-14.7, -4.216, 18.792], [-18.601, -1.931, 19.001], [-16.98, -7.666, 18.666], [-20.754, -5.424, 18.774], [-19.446, -11.119, 18.822], [-23.317, -9.138, 18.732], [-17.33, -4.961, 18.699], [-20.966, -2.822, 18.778], [-19.366, -8.623, 18.984], [-23.183, -6.403, 18.934], [-22.064, -11.675, 18.772], [-25.91, -9.395, 18.874], [-17.795, -4.735, 21.249], [-21.449, -2.192, 21.249], [-20.231, -8.124, 21.249], [-23.884, -5.582, 21.249], [-22.667, -11.514, 21.249], [-26.32, -8.972, 21.249], [-17.782, -2.201, 21.249], [-21.436, 0.341, 21.249], [-20.218, -5.591, 21.249], [-23.872, -3.048, 21.249], [-22.654, -8.98, 21.249], [-26.308, -6.438, 21.249], [-15.968, -6.006, 22.674], [-19.622, -3.464, 22.674], [-18.404, -9.395, 22.674], [-22.058, -6.853, 22.674], [-20.84, -12.785, 22.674], [-24.494, -10.243, 22.674], [-15.956, -3.472, 22.674], [-19.609, -0.93, 22.674], [-18.392, -6.862, 22.674], [-22.045, -4.32, 22.674], [-20.827, -10.251, 22.674], [-24.481, -7.709, 22.674], [-16.577, -3.04, 25.031], [-20.231, -0.498, 25.031], [-19.013, -6.43, 25.031], [-22.667, -3.887, 25.031], [-21.449, -9.819, 25.031], [-25.102, -7.277, 25.031], [-19.0, -3.896, 25.031], [-22.654, -1.354, 25.031], [-21.436, -7.285, 25.031], [-25.09, -4.743, 25.031], [-23.872, -10.675, 25.031], [-27.526, -8.133, 25.031], [-14.75, -4.311, 26.456], [-18.404, -1.769, 26.456], [-17.186, -7.701, 26.456], [-20.84, -5.158, 26.456], [-19.622, -11.09, 26.456], [-23.276, -8.548, 26.456], [-17.174, -5.167, 26.456], [-20.827, -2.625, 26.456], [-19.609, -8.556, 26.456], [-23.263, -6.014, 26.456], [-22.045, -11.946, 26.456], [-25.699, -9.404, 26.456]]}, "structure_relaxed_by_DFT": {"cell_angstrom": [[-7.308, 5.084, 0.0], [-7.308, -10.169, 0.0], [0.0, 0.0, 31.956]], "elements": ["O", "O", "O", "O", "O", "O", "O", "O", "O", "Zr", "Zr", "Zr", "Zr", "Zr", "Zr", "O", "O", "O", "O", "O", "O", "Zr", "Zr", "Zr", "Zr", "Zr", "Zr", "O", "O", "O", "O", "O", "O", "O", "O", "O", "O", "O", "O", "O", "O", "O", "O", "O", "O", "Zr", "Zr", "Zr", "Zr", "Zr", "Zr", "O", "O", "O", "O", "O", "O", "Zr", "Zr", "Zr", "Zr", "Zr", "Zr", "O", "O", "O", "O", "O", "O", "O", "O", "O", "O", "O", "O", "O", "O", "O", "O", "O", "O", "Zr", "Zr", "Zr", "Zr", "Zr", "Zr", "O", "O", "O", "O", "O", "O", "Zr", "Zr", "Zr", "Zr", "Zr", "Zr", "O", "O", "O", "O", "O", "O", "O", "O", "O", "Ga", "Ga", "Ga", "Ga", "Ga", "Ga", "Ga", "Ga", "Ga", "Ga", "Ga", "Ga", "Ga", "Ga", "Ga", "Ga", "Ga", "Ga", "Ga", "Ga", "Ga", "Ga", "Ga", "Ga", "Ga", "Ga", "Ga", "Ga", "Ga", "Ga", "Ga", "Ga", "Ga", "Ga", "Ga", "Ga", "Ga", "Ga", "Ga", "Ga", "Ga", "Ga", "Ga", "Ga", "Ga", "Ga", "Ga", "Ga", "Ga", "Ga", "Ga", "Ga", "Ga", "Ga", "Ga", "Ga", "Ga", "Ga", "Ga", "Ga", "Ga", "Ga", "Ga", "Ga", "Ga", "Ga", "Ga", "Ga", "Ga", "Ga", "Ga", "Ga"], "positions_angstrom": [[-9.794, -3.877, 5.5], [-2.486, 1.207, 5.5], [-9.794, 1.207, 5.5], [-6.895, -6.737, 5.522], [-6.895, 3.432, 5.522], [-6.895, -1.652, 5.522], [-9.684, -1.245, 5.686], [-9.684, -6.33, 5.686], [-2.376, -1.245, 5.686], [-11.385, -5.068, 5.941], [-4.077, 0.016, 5.941], [-4.077, -5.068, 5.941], [-8.015, -5.159, 5.969], [-0.707, -0.075, 5.969], [-8.014, -0.075, 5.969], [-13.302, -4.239, 6.035], [-5.995, 0.846, 6.035], [-5.995, -4.239, 6.035], [-11.787, -1.805, 6.818], [-11.787, -6.889, 6.818], [-4.48, -1.805, 6.818], [-9.81, -2.55, 7.251], [-9.81, -7.635, 7.251], [-2.503, -2.55, 7.251], [-6.332, -7.603, 7.267], [-6.332, 2.565, 7.267], [-6.332, -2.519, 7.267], [-8.114, -3.813, 7.598], [-8.114, -8.898, 7.598], [-8.114, 1.271, 7.598], [-10.989, -4.342, 7.717], [-3.681, 0.742, 7.717], [-3.681, -4.342, 7.717], [-8.056, -1.252, 7.718], [-8.056, -6.336, 7.718], [-8.056, 3.832, 7.718], [-13.272, -3.821, 9.092], [-5.965, 1.264, 9.092], [-5.965, -3.821, 9.092], [-10.411, -1.83, 9.13], [-10.411, -6.914, 9.13], [-3.103, -1.83, 9.13], [-5.863, -6.356, 9.201], [-5.863, 3.813, 9.201], [-5.863, -1.271, 9.201], [-7.686, -5.062, 9.422], [-0.378, 0.022, 9.422], [-7.686, 0.022, 9.422], [-11.505, -5.102, 9.591], [-4.197, -0.018, 9.591], [-4.197, -5.102, 9.591], [-9.514, -4.374, 10.001], [-2.206, 0.711, 10.001], [-9.514, 0.711, 10.001], [-7.992, -1.85, 10.442], [-7.999, -6.912, 10.469], [-8.004, 3.272, 10.493], [-6.018, -7.624, 10.881], [-6.058, 2.524, 10.924], [-6.033, -2.532, 10.905], [-9.813, -2.516, 11.048], [-9.82, -7.63, 11.04], [-2.52, -2.544, 11.06], [-11.664, -3.818, 11.259], [-4.394, 1.255, 11.255], [-4.348, -3.815, 11.277], [-7.114, -9.448, 11.324], [-7.137, 0.717, 11.355], [-7.077, -4.369, 11.324], [-11.545, -1.264, 11.363], [-11.566, -6.389, 11.356], [-4.229, -1.288, 11.335], [-9.455, -3.802, 12.717], [-2.222, 1.244, 12.683], [-9.492, 1.294, 12.866], [-6.512, -6.894, 12.737], [-6.627, 3.196, 12.858], [-6.545, -1.752, 12.762], [-9.372, -1.231, 12.818], [-9.34, -6.378, 12.865], [-2.085, -1.304, 12.858], [-11.155, -5.124, 13.045], [-3.95, -0.003, 13.066], [-3.897, -5.073, 13.109], [-7.658, -5.133, 13.135], [-0.423, -0.045, 13.114], [-7.681, 0.029, 13.285], [-13.008, -4.5, 13.617], [-5.715, 0.744, 13.78], [-5.71, -4.358, 13.705], [-11.488, -1.757, 14.2], [-11.474, -6.923, 14.214], [-4.237, -1.858, 14.11], [-9.517, -2.541, 14.496], [-9.479, -7.739, 14.531], [-2.307, -2.519, 14.588], [-6.0, -7.788, 14.552], [-6.086, 2.613, 14.763], [-6.125, -2.559, 14.635], [-7.897, -3.865, 14.788], [-7.801, -8.866, 14.604], [-7.866, 1.31, 15.004], [-10.665, -4.294, 14.868], [-3.169, 0.592, 14.88], [-3.317, -4.302, 15.097], [-7.806, -1.344, 14.921], [-7.604, -6.397, 14.977], [-7.927, 3.796, 15.154], [-16.7, -2.726, 17.418], [-20.111, -0.661, 17.247], [-19.106, -6.633, 17.178], [-22.525, -4.177, 17.104], [-22.44, -10.274, 16.497], [-25.011, -7.36, 17.327], [-18.916, -4.121, 16.46], [-22.61, -1.168, 17.185], [-21.332, -7.909, 17.579], [-25.137, -4.774, 16.972], [-25.025, -10.377, 16.49], [-27.578, -8.05, 17.347], [-14.725, -4.263, 18.844], [-18.459, -1.87, 18.971], [-17.04, -7.625, 18.608], [-20.741, -5.43, 18.811], [-19.574, -11.112, 18.838], [-23.357, -9.031, 18.824], [-17.455, -4.929, 18.717], [-20.849, -2.82, 18.791], [-19.364, -8.628, 18.979], [-23.191, -6.308, 18.89], [-22.132, -11.73, 18.778], [-25.914, -9.388, 18.918], [-17.775, -4.733, 21.267], [-21.429, -2.19, 21.267], [-20.211, -8.122, 21.267], [-23.865, -5.58, 21.267], [-22.647, -11.512, 21.267], [-26.301, -8.97, 21.267], [-17.763, -2.199, 21.267], [-21.416, 0.343, 21.267], [-20.199, -5.589, 21.267], [-23.852, -3.046, 21.267], [-22.634, -8.978, 21.267], [-26.288, -6.436, 21.267], [-15.948, -6.004, 22.692], [-19.602, -3.462, 22.692], [-18.384, -9.393, 22.692], [-22.038, -6.851, 22.692], [-20.82, -12.783, 22.692], [-24.474, -10.241, 22.692], [-15.936, -3.47, 22.692], [-19.59, -0.928, 22.692], [-18.372, -6.86, 22.692], [-22.026, -4.318, 22.692], [-20.808, -10.249, 22.692], [-24.461, -7.707, 22.692], [-16.557, -3.038, 25.049], [-20.211, -0.496, 25.049], [-18.993, -6.428, 25.049], [-22.647, -3.885, 25.049], [-21.429, -9.817, 25.049], [-25.083, -7.275, 25.049], [-18.981, -3.894, 25.049], [-22.634, -1.352, 25.049], [-21.416, -7.283, 25.049], [-25.07, -4.741, 25.049], [-23.852, -10.673, 25.049], [-27.506, -8.131, 25.049], [-14.73, -4.309, 26.474], [-18.384, -1.767, 26.474], [-17.166, -7.699, 26.474], [-20.82, -5.156, 26.474], [-19.602, -11.088, 26.474], [-23.256, -8.546, 26.474], [-17.154, -5.165, 26.474], [-20.808, -2.623, 26.474], [-19.59, -8.554, 26.474], [-23.243, -6.012, 26.474], [-22.026, -11.944, 26.474], [-25.679, -9.402, 26.474]]}, "notes_on_the_results": {"warnings": ["The first layer's atoms have moved sideways against one another by 0.5 Å in rms, so that layer has turned or rearranged under the rest of the film, and the results are for that structure. In PET-MAD this placing takes 0.76 J/m² to part, against a median of 0.82 for all 16.", "Ga(010) is a costly face of α-Ga (1.32 J/m², against 0.75 for (100) by the same method), so it overstates how strongly gallium can hold."]}, "run_times": ["search of a film's placings with PET-MAD (180 atoms): 390 s on 16 vCPUs (AMD EPYC).", "r²SCAN+rVV10 relaxation of a slab, 5 runs (72 to 180 atoms): 35 to 1,112 s each on 16 vCPUs (AMD EPYC, Intel Xeon).", "r²SCAN+rVV10 levels of a slab (180 atoms): 209 s on 16 vCPUs (Intel Xeon)."]}